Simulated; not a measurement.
{"formula": "CaLaAg3", "space_group": "Cmcm", "property": "orbital make-up of the electronic states", "method": {"name": "r²SCAN, with Löwdin's projections of the states", "program": "our DFT code", "known_error": "In our tests on 61 crystals, our DFT code and VASP agreed within 0.05 eV on a centre and 1 point on a share nine times in ten, but another choice of orbitals often changes a share by 10 to 60% of itself, and typically moves a centre by 0.1 eV, or by 0.3 for an early metal's d and 0.7 for a metal's p."}, "notes": ["Our DFT code projects the states on free atoms' orbitals, made orthogonal by Löwdin's method, and our own script averages over energy, so counts and shares are approximate.", "A shell's centre is the mean energy of the middle 80% of its filled states, over all its element's atoms, and its marks are the means around their 10% and 90% points. Its count includes its share of the bonds, so a formally empty shell has one too.", "Energies are from the Fermi level, and states are counted down to −12 eV, or −17 for La 5d. A shell may have gaps between its marks, so its centre is a mean and needn't be a level. Weight in a distant band can pull a mark far out, and the centre too.", "Densities of states are of both spins, and are converged to about 5%, except beside narrow peaks and in dips. Those at the Fermi level are averaged over about 0.1 eV, so beside a steep edge they take in its tail.", "The rest of the states lies in shells that aren't named, such as most elements' outer s, or in no orbital, as between the atoms. Most metals' empty p shells aren't projected on, so their neighbours' counts and shares take in part of that weight.", "The empty d shell of Ca is projected on for the shares, and not for the counts.", "The d shells of Ca and La are wide enough to take in part of the neighbours' states, so their weight in the filled states and at the Fermi level can be too high.", "The f shell of La is empty in the free atom, so its count is mixed in from other states, and its weight in the filled states and at the Fermi level depends much on the projection."], "structure": {"cell": {"a": 3.865, "b": 28.192, "c": 4.715}, "sites": [["Ca", "4c", 0, 0.207, 0.25], ["La", "4c", 0, 0.9266, 0.25], ["Ag", "4c", 0, 0.3241, 0.25], ["Ag", "4c", 0, 0.5244, 0.25], ["Ag", "4c", 0, 0.6215, 0.25]], "relaxed_in": "r²SCAN", "starting_structure": "a calculated one from the Alexandria database"}, "values": {"filled_shells": {"La 5d": {"electrons_per_atom": 2.2, "centre_eV": -2.04, "lower_mark_eV": -5.4, "upper_mark_eV": -0.2}, "La 4f": {"electrons_per_atom": 0.1, "centre_eV": -1.79, "lower_mark_eV": -5.5, "upper_mark_eV": -0.1}, "Ag 4d": {"electrons_per_atom": 9.8, "centre_eV": -5.1, "lower_mark_eV": -5.9, "upper_mark_eV": -4.3}}, "states_at_the_fermi_level_per_eV_per_atom": 0.66, "mean_states_per_eV_per_atom_in_ranges_from_the_fermi_level": {"−1.5 to 0 eV": 0.41, "−0.3 to 0 eV": 0.57, "0 to 0.3 eV": 0.76, "0 to 1.5 eV": 0.99}, "shares_at_the_fermi_level_percent": {"La 5d": 40, "Ca 3d": 16, "La 4f": 5, "Ag 4d": 3, "the rest": 36}, "states_at_the_fermi_level_per_eV_per_atom_of_its_element": {"Ca 3d": 0.53, "La 5d": 1.34, "La 4f": 0.15, "Ag 4d": 0.036}}, "ground_state": {"method": "r²SCAN", "program": "our DFT code", "energy_above_hull_meV_per_atom": 20, "magnetic_order": "none"}, "notes_on_the_results": {"notes": ["Within 1.5 eV of the Fermi level the density of states, per eV and atom and averaged over about 0.1 eV, is highest (3.09) at the upper end of that range. Within 1.5 eV of the Fermi level it is lowest (0.26) at −1.05 eV."]}, "run_times": {"this_property": ["Our DFT code, r²SCAN single point with density of states, 2 runs (10 atoms, 648 k-points, 4,046-point k-mesh for the density of states): 71 to 85 s each on 16 vCPUs (AMD EPYC).", "Of these, the runs added for the analysis of the shells (methods run: r²SCAN) used 23 vCPU-minutes.", "Of these, the runs added for the analysis of the Fermi level (methods run: r²SCAN) used 19 vCPU-minutes.", "A calculation may also rest on runs that weren't added for it."]}}